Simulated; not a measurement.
{"formula": "Sr2ZnSbO6", "space_group": "P2_1/c", "property": "relaxed structure and formation energy", "method": {"name": "r²SCAN", "program": "dft", "known_error": "On oxides and halides in our tests, it missed measured formation enthalpies by 0.07 eV per atom and volumes by 1% on average. Its competing phases and elements may have used any of our builds. Put on one zero, their energies agreed within 0.13 meV per atom in nine of ten, but about one magnetic run in fifty ended in another state."}, "notes": ["A learned potential took the relaxation's first steps, and DFT finished it. No distortion of lower symmetry was looked for, except any that an order of spins or orbitals brings, so the crystal may be unstable against one.", "The values with spin–orbit coupling rest on a further run, with no atom moved and the spins started along c. All the others leave it out.", "The hull is built from a list of measured and predicted phases of these elements, in the same method. Most of those were relaxed by a learned potential and then loosely by DFT, which in a few left the potential's cell as it was.", "The states at the Fermi level are averaged over about 0.1 eV.", "A label such as O1 counts that element's sites, in the structure's order.", "The formation energy is relative to fcc Sr (ferromagnetic in r²SCAN, unlike the real metal; the moments lower that metal by about 8 meV per Sr atom), hcp Zn, rhombohedral Sb and O₂ molecules.", "Our list of phases has no other structure of this formula, so none was compared.", "r²SCAN can give a metal moments that are too large, or that the real one lacks, and can choose the wrong order."], "caution": "Some of these results are doubtful; see the notes after them.", "values": {"formation_energy_eV_per_atom": -2.169, "energy_above_hull_meV_per_atom": 66, "cohesive_energy_eV_per_atom": 4.63, "band_gap_eV": 0.0, "states_at_fermi_level_per_eV_per_atom": 0.53, "unenhanced_sommerfeld_coefficient_mJ_per_K2_per_mol_of_atoms": 1.26, "density_g_per_cm3": 5.99, "volume_Å3_per_atom": 12.7, "magnetic_order": "ferromagnetic", "kind_of_order_is_decided_in_this_method": true, "net_moment_μB_per_formula_unit": 1.0, "formation_energy_with_spin_orbit_eV_per_atom": -2.165, "band_gap_with_spin_orbit_eV": 0.0, "states_at_fermi_level_with_spin_orbit_per_eV_per_atom": 0.54, "dimensions_of_bonding": 3, "is_polar": false, "nearest_neighbours_Å": {"Sb–O": 1.97, "Zn–O": 2.05, "Sr–O": 2.55}, "neighbours": {"Sr": "12 O at 2.55 to 3.14 Å [SrO₁₂ cuboctahedron]", "Zn": "6 O (4 at 2.05 and 2 at 2.06 Å) [ZnO₆ octahedron]", "Sb": "6 O (4 at 1.97 and 2 at 1.98 Å) [SbO₆ octahedron]", "O1": "1 Sb at 1.98 Å, 1 Zn at 2.05 Å (Sb–O–Zn 166°) and 4 Sr at 2.60 to 3.10 Å", "O2": "1 Sb at 1.97 Å, 1 Zn at 2.05 Å (Sb–O–Zn 165°) and 4 Sr at 2.61 to 3.08 Å", "O3": "1 Sb at 1.97 Å, 1 Zn at 2.06 Å (Sb–O–Zn 162°) and 4 Sr at 2.55 to 3.14 Å"}, "shortest_distances_of_other_pairs_Å": {"Sr–Zn": 3.39, "Sr–Sb": 3.4, "Sr–Sr": 3.96, "Zn–Sb": 3.98}, "lowest_mixture_of_other_formulas": [{"formula": "Sr2Sb2O7", "space_group": "Imma", "share_of_atoms": 0.412, "formation_energy_eV_per_atom": -2.335, "structure_is_from": "the Materials Project"}, {"formula": "Sr6Sb2O11", "space_group": "P1", "share_of_atoms": 0.237, "formation_energy_eV_per_atom": -2.655, "structure_is_by_analogy": true}, {"formula": "ZnO", "space_group": "P6_3mc", "share_of_atoms": 0.2, "formation_energy_eV_per_atom": -1.636, "structure_is_from": "the Materials Project"}, {"formula": "SrO2", "space_group": "C2/c", "share_of_atoms": 0.15, "formation_energy_eV_per_atom": -2.097, "structure_is_from": "OQMD"}], "energy_above_that_mixture_meV_per_atom": 66}, "structure": {"cell": {"a": 5.688, "b": 5.605, "c": 9.777, "beta": 125.4}, "sites": [["Sr", "4e", 0.246, 0.0098, 0.7485], ["Zn", "2a", 0, 0, 0], ["Sb", "2d", 0.5, 0, 0.5], ["O", "4e", 0.2129, 0.232, 0.4714], ["O", "4e", 0.2393, 0.741, 0.471], ["O", "4e", 0.3099, 0.0033, 0.2554]], "relaxed_in": "r²SCAN", "before_relaxation": {"source": "a calculated one from the Alexandria database", "space_group": "P2_1/c", "cell": {"a": 5.761, "b": 5.701, "c": 9.937, "beta": 125.25}, "sites": [["Sr", "4e", 0.2436, 0.0202, 0.7485], ["Zn", "2a", 0, 0, 0], ["Sb", "2d", 0.5, 0, 0.5], ["O", "4e", 0.2001, 0.2219, 0.4667], ["O", "4e", 0.2442, 0.7331, 0.4651], ["O", "4e", 0.3213, 0.0092, 0.2574]]}}, "notes_on_the_results": {"notes": ["Through its 12 O, Sr shares faces with 6 Sr, 4 Zn and 4 Sb, and corners with 12 Sr. Through its 6 O, Zn shares faces with 8 Sr, and corners with 6 Sb. Through its 6 O, Sb shares faces with 8 Sr, and corners with 6 Zn.", "The SrO₂ in the mixture lies 9 meV per atom below a measured form, which is in space group I4/mmm (COD 1010114).", "The crystal's carriers and moments are those of holes in its anions' p bands. A functional without exact exchange spreads such holes too far, and so can a hybrid on the same symmetric structure. A real crystal would probably trap them, on single anions or in bonds between two, and not be a magnetic metal."]}, "run_times": {"relaxation_and_ground_state": ["The learned potential PET-MAD, first guess at the structure, which DFT may not use (20 atoms): 19 s on 4 vCPUs (AMD EPYC).", "r²SCAN single point, 2 runs (20 atoms): 12 s (72 k-points, light settings) and 27 s (36 k-points, spin-polarised) on 4 vCPUs.", "r²SCAN single point, 51 runs (spin-polarised, light settings): from 8 s to 31 s (both of those: 20 atoms, 72 k-points) on 16 vCPUs, summing to 14 min.", "r²SCAN relaxation, 4 runs (20 atoms): from 28 s (150 k-points, spin-polarised, 5 steps) to 37 s (150 k-points, spin-polarised, 6 steps) on 16 vCPUs, summing to 2.2 min.", "r²SCAN single point with band energies, 2 runs (20 atoms, 350 k-points, spin-polarised): 52 s (bands at 266 k-points) and 52 s (bands at 5 k-points) on 16 vCPUs.", "r²SCAN single point with density of states (20 atoms, 80 k-points, 640-point k-mesh for the density of states, spin-polarised): 23 s on 16 vCPUs (AMD EPYC).", "r²SCAN+SOC single point with density of states (20 atoms, 80 k-points, 640-point k-mesh for the density of states): 1.8 min on 16 vCPUs (AMD EPYC).", "Together these used 5.5 vCPU-hours."]}}